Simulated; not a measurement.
{"formula": "C4H6CdClN2O4P", "space_group": "P-1", "property": "Bader charges", "method": {"name": "r²SCAN+rVV10, with Bader's analysis of the density", "program": "our DFT code", "known_error": "In our tests on over 100 crystals, our DFT code's and VASP's mean charges of an element differed by 0.01 e in the median, and by about 0.3 e at most, in perchlorates, where our DFT code's match a calculation with all the electrons."}, "notes": ["Sites are numbered by element in the order of the structure's list, and are given only where an element's atoms differ by 0.05 e or more.", "A Bader charge is not an oxidation state: in a salt it's usually smaller, and in an alloy it also counts how the atoms share the space.", "Our own script averages the atoms' charges, and gives any maximum of the density on a bond between two like atoms of a non-metal or metalloid to those atoms.", "The remaining notes are on the crystal's structure and ground state.", "The gap in r²SCAN+rVV10 is typically 20 to 30% too narrow, by our tests."], "values": {"mean_charges_e": {"Cd": 1.32, "C": 0.42, "P": 3.7, "O": -1.44, "N": -1.3, "H": 0.39, "Cl": -0.68}, "charges_of_unlike_sites_e": {"C1": 0.59, "C2": 0.55, "C3": -0.01, "C4": 0.56, "O1": -1.25, "O2": -1.52, "O3": -1.52, "O4": -1.47, "H1": 0.64, "H2": 0.63, "H3": 0.13, "H4": 0.13, "H5": 0.66, "H6": 0.14}, "mean_basin_volumes_Å3": {"Cd": 15.5, "C": 9.2, "P": 3.4, "O": 18.0, "N": 13.9, "H": 3.3, "Cl": 28.3}}, "structure": {"cell": {"a": 5.633, "b": 6.894, "c": 11.432, "alpha": 78.14, "beta": 76.51, "gamma": 72.62}, "sites": [["Cd", "2i", 0.0014, 0.4657, 0.1793], ["C", "2i", 0.3172, 0.0641, 0.74], ["C", "2i", 0.3094, 0.9882, 0.1395], ["C", "2i", 0.4823, 0.1131, 0.2611], ["C", "2i", 0.4923, 0.1885, 0.8599], ["P", "2i", 0.4611, 0.3178, 0.3444], ["O", "2i", 0.0825, 0.7863, 0.4516], ["O", "2i", 0.2759, 0.6617, 0.6649], ["O", "2i", 0.2666, 0.5023, 0.2945], ["O", "2i", 0.3668, 0.2422, 0.4807], ["N", "2i", 0.3049, 0.2139, 0.8004], ["N", "2i", 0.2977, 0.1383, 0.1993], ["H", "2i", 0.1675, 0.7499, 0.5218], ["H", "2i", 0.1675, 0.6799, 0.3992], ["H", "2i", 0.1606, 0.0109, 0.0888], ["H", "2i", 0.164, 0.0817, 0.6932], ["H", "2i", 0.1815, 0.2329, 0.5036], ["H", "2i", 0.483, 0.3096, 0.9093], ["Cl", "2i", 0.1919, 0.6619, 0.9723]], "relaxed_in": "r²SCAN+rVV10", "starting_structure": "a measured one from the Crystallography Open Database"}, "ground_state": {"method": "r²SCAN+rVV10", "program": "our DFT code", "energy_above_hull_meV_per_atom": 207, "magnetic_order": "none"}, "run_times": {"this_property": ["Our DFT code, r²SCAN+rVV10 single point with Bader charges (38 atoms, 105 k-points): 33 s on 16 vCPUs (AMD EPYC)."]}}